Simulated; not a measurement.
{"formula": "La4MgMo2O12", "space_group": "P-1", "property": "magnetic ground state among collinear orders", "method": {"name": "r²SCAN+U (U = 2.7 eV on Mo)", "program": "dft", "known_error": "On oxides and halides with a U in our tests, it told rightly whether a magnet has a net moment or is an antiferromagnet in 158 of 184, missed measured ordered moments by 0.3 μB on average, and gave an order to 10 of 11 that really have none. Its competing phases and elements may have used one too. Put on one zero, their energies agreed within 0.13 meV per atom in nine of ten, but about one magnetic run in fifty ended in another state."}, "notes": ["The moments are spins alone, and a site's is that within a sphere whose radius is about 0.4 of its atom's shortest bond. That holds only a third to three quarters of a 4d or 5d ion's spin.", "A label such as Mo1 counts that element's sites, in the structure's order.", "The gap in r²SCAN+U may be too narrow, but a U on Mo or W can also open a gap in a crystal that is really a metal.", "A U can give moments to a compound with one d electron that really has none, as it does the metal SrVO₃, and VO₂, whose ions really pair."], "caution": "Some of these results are doubtful; see the notes after them.", "values": {"magnetic_order": "antiferromagnetic", "kind_of_order_is_decided_in_this_method": true, "net_moment_μB_per_formula_unit": 0.0, "site_moments_μB": {"Mo1": [0.49, -0.49], "Mo2": [0.5, -0.5], "O3": [0.04, -0.04], "O4": [0.04, -0.04], "O5": [0.03, -0.03], "O6": [0.03, -0.03]}, "list_of_orders": [{"order": "the ground state's order (spins opposed in none of the Mo1–Mo2 pairs at 5.53 Å, all of the Mo1–Mo1 pairs at 5.61 Å and all of the Mo1–Mo2 pairs at 5.66 Å)", "energy_meV_per_magnetic_atom": -1.9}, {"order": "spins opposed in none of the Mo1–Mo2 pairs at 5.53 Å, none of the Mo1–Mo1 pairs at 5.61 Å and all of the Mo1–Mo2 pairs at 5.66 Å", "energy_meV_per_magnetic_atom": -1.4}, {"order": "spins opposed in half of the Mo1–Mo2 pairs at 5.53 Å, all of the Mo1–Mo1 pairs at 5.61 Å and half of the Mo1–Mo2 pairs at 5.66 Å", "energy_meV_per_magnetic_atom": -1.3}, {"order": "spins opposed in all of the Mo1–Mo2 pairs at 5.53 Å, none of the Mo1–Mo1 pairs at 5.61 Å and none of the Mo1–Mo2 pairs at 5.66 Å", "energy_meV_per_magnetic_atom": -1.2}, {"order": "parallel spins", "energy_meV_per_magnetic_atom": 0}]}, "structure": {"cell": {"a": 5.608, "b": 5.841, "c": 7.922, "alpha": 91.18, "beta": 91.96, "gamma": 90.88}, "sites": [["La", "2i", 0.0351, 0.5611, 0.2553], ["La", "2i", 0.4932, 0.0668, 0.263], ["Mg", "1a", 0, 0, 0], ["Mo", "1b", 0, 0, 0.5], ["Mo", "1e", 0.5, 0.5, 0], ["O", "2i", 0.0932, 0.0316, 0.7499], ["O", "2i", 0.1627, 0.277, 0.455], ["O", "2i", 0.215, 0.297, 0.0561], ["O", "2i", 0.294, 0.8288, 0.4511], ["O", "2i", 0.3021, 0.7843, 0.0582], ["O", "2i", 0.3904, 0.5226, 0.7755]], "relaxed_in": "r²SCAN+U (U = 2.7 eV on Mo)", "starting_structure": "a calculated one from the Materials Project"}, "ground_state": {"method": "r²SCAN+U", "program": "dft", "energy_above_hull_meV_per_atom": 46}, "notes_on_the_results": {"notes": ["By their coarse meshes of k-points, the list's energies can be several meV off.", "Spins are parallel out to 5.53 Å, and opposed in all of the Mo1–Mo1 pairs at 5.61 Å and in all of the Mo2–Mo2 pairs at 5.61 Å. The spins form alternating (1 −1 0) layers, 4.1 Å apart.", "This is the lowest state found from 13 collinear starts. The list's distances and energies, per Mo, are from rougher runs with fewer k-points, on the structure relaxed from parallel spins. With the full k-points, and relaxed only where that promised a gain, this state lies 1.9 meV per Mo below parallel spins. Relaxing this order promised next to no gain, so its structure is the one to which the parallel start relaxed. The list leaves out further states, from −1.3 up.", "The electrons with a U may settle in several states, and this is the lowest that a search found in this cell."]}}